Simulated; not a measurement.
{"formula": "Ti8GaSi2", "space_group": "C2/m", "property": "electric field gradients and quadrupole couplings", "method": {"name": "r²SCAN", "program": "dft", "known_error": "In our tests on 74 crystals, none a known magnet or with a U, 83 quadrupole couplings lay typically 10% from the measured ones, but small ones can be far off, and in four salts with nearly degenerate d orbitals Fe's Mössbauer splittings were mostly 1.6 to 3 times too large."}, "notes": ["The gradients are for atoms at rest. Vzz is the tensor's principal value of largest size. A coupling is the size of eQVzz/h, for the isotope's tabulated quadrupole moment Q (Stone, IAEA, INDC(NDS)-0833, 2021). A site's number counts its element's sites in the structure's order.", "The gradients are those of the magnetic state, whose order, uneven filling of the orbitals or slight distortion can give a site a gradient or an asymmetry that the structure's symmetry forbids. Where it makes a site's atoms differ, the largest is given. An NQR line leaves out the hyperfine field of that order, which would split it.", "The remaining notes are on the crystal's structure and ground state.", "r²SCAN can give a metal moments that are too large, or that the real one lacks, and can choose the wrong order."], "caution": "Some of these results are doubtful; see the notes after them.", "structure": {"cell": {"a": 13.963, "b": 4.214, "c": 6.796, "beta": 117.72}, "sites": [["Ti", "4i", 0.0932, 0, 0.4462], ["Ti", "4i", 0.1777, 0, 0.9088], ["Ti", "4i", 0.3304, 0, 0.7557], ["Ti", "4i", 0.47, 0, 0.2514], ["Ga", "2a", 0, 0, 0], ["Si", "4i", 0.304, 0, 0.3417]], "relaxed_in": "r²SCAN", "starting_structure": "a calculated one from the Alexandria database"}, "values": {"sites": {"Ti1": {"Vzz_1e21_V_per_m2": 2.94, "asymmetry": 0.61, "isotope": "49Ti", "quadrupole_coupling_size_MHz": 17.6, "highest_NQR_line_MHz": 3.62}, "Ti2": {"Vzz_1e21_V_per_m2": -0.85, "asymmetry": 0.87, "isotope": "49Ti", "quadrupole_coupling_size_MHz": 5.09, "highest_NQR_line_MHz": 1.0}, "Ti3": {"Vzz_1e21_V_per_m2": -5.07, "asymmetry": 0.29, "isotope": "49Ti", "quadrupole_coupling_size_MHz": 30.3, "highest_NQR_line_MHz": 6.44}, "Ti4": {"Vzz_1e21_V_per_m2": -1.76, "asymmetry": 0.4, "isotope": "49Ti", "quadrupole_coupling_size_MHz": 10.5, "highest_NQR_line_MHz": 2.21}, "Ga": {"Vzz_1e21_V_per_m2": -5.22, "asymmetry": 0.58, "Vzz_axis": "along c", "isotope": "69Ga", "quadrupole_coupling_size_MHz": 21.6, "highest_NQR_line_MHz": 11.4}, "Si": {"Vzz_1e21_V_per_m2": 2.09, "asymmetry": 0.54}}}, "ground_state": {"method": "r²SCAN", "program": "dft", "energy_above_hull_meV_per_atom": 74, "magnetic_order": "antiferromagnetic"}, "notes_on_the_results": {"notes": ["By Löwdin's projections, Ga's p orbital along the axis of Vzz holds 1.04 electrons, and the two across it 0.96 each on average. These counts move charge from anions to cations, so they compare only between sites with like neighbours, and to about 0.03 electron. In our tests an imbalance of under 0.2 electron followed the gradient poorly.", "At Ti1, Ti2, Ti3, Ti4 and Si, a coarser mesh of k-points may change the gradient by up to a quarter, or by 0.04 × 10²¹ V/m² where it is small.", "Where the asymmetry is near 1, Vzz's sign and axis say little."]}, "run_times": {"this_property": ["r²SCAN single point with electric field gradients, 2 runs (22 atoms, spin-polarised): 44 s (240 k-points) and 85 s (540 k-points) on 16 vCPUs (AMD EPYC).", "r²SCAN single point (22 atoms, 240 k-points, spin-polarised): 2.0 min on 16 vCPUs (Intel Xeon).", "Together these used 67 vCPU-minutes."]}}